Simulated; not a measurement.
{"formula": "HgZn2O3", "space_group": "Fdd2", "property": "phonon spectrum", "method": {"name": "harmonic phonons by finite displacements in r²SCAN", "program": "The DFT code for the forces and phonopy 4.13 for the dynamical matrices, with our own scripts for the force constants, their interpolation and the sums", "known_error": "In our tests on crystals that r²SCAN makes metals without moments, the entropy at 298 K was typically 2% from the measured one and at worst 13% too low (13 crystals), the highest optical frequency at Γ, without any longitudinal shift, typically 4% and at worst 14% (14), and the zone's boundary wasn't tested. Those tests had phonopy's usual interpolation, and not this one, which hasn't been tested against measurement. It's least sure for the softest sound waves, which it can make too stiff or too soft, and so for the displacements, above all in layers, chains or molecules."}, "notes": ["The force constants are from frozen waves at 5 distinct wavevectors, on a superlattice that is at least 11 Å across. The softest waves were calculated again with more k-points. One further wave was calculated apart, and the interpolation doesn't use it.", "The electrons are smeared by 0.15 eV, which weakens any anomaly that comes from the Fermi surface.", "The sums over the modes are given whether or not the crystal survives to each temperature, and leave out anharmonicity, thermal expansion and the electrons' part.", "The k-points can move a metal's low modes far: in our tests a denser mesh raised one by half in one metal, and made a large imaginary one real in another.", "An instability that the Fermi surface causes between the calculated wavevectors could be missed, as could a weak one to a uniform strain.", "The Debye temperature is that of a Debye spectrum with the same mean frequency, and can lie far from the usual one, which rests on the sound waves.", "Wavevectors q are in the reciprocal axes of the conventional cell. After ≡ comes the shortest equivalent one.", "The values leave out spin–orbit coupling."], "caution": "Some of these results are doubtful; see the notes after them.", "structure": {"cell": {"a": 6.769, "b": 20.435, "c": 9.324}, "sites": [["Hg", "16b", 0.0091, 0.1715, 0], ["Zn", "8a", 0, 0, 0.4919], ["Zn", "8a", 0, 0, 0.9938], ["Zn", "16b", 0.0004, 0.3364, 0.9938], ["O", "16b", 0.0016, 0.2636, 0.1336], ["O", "16b", 0.0232, 0.4235, 0.6169], ["O", "16b", 0.0276, 0.0816, 0.6054]], "relaxed_in": "r²SCAN", "starting_structure": "a calculated one from the Alexandria database"}, "values": {"has_imaginary_modes": false, "highest_frequency_cm-1": 547, "optical_frequencies_at_gamma_cm-1": [32, 34, 37, 39, 44, 49, 50, 55, 61, 65, 73, 74, 87, 96, 98, 101, 114, 119, 125, 136, 140, 146, 154, 172, 190, 197, 203, 205, 211, 224, 228, 233, 237, 283, 293, 324, 326, 332, 336, 337, 342, 376, 378, 379, 403, 405, 406, 407, 420, 428, 438, 438, 452, 453, 457, 461, 471, 474, 480, 486, 488, 493, 495, 504, 514, 527, 538, 544, 545], "frequencies_at_zone_boundary_cm-1": {"q = (0, 1, 0)": [20, 20, 30, 30, 38, 38, 40, 40, 48, 48, 62, 62, 70, 70, 84, 84, 97, 97, 103, 103, 122, 122, 135, 135, 139, 139, 190, 190, 201, 201, 210, 210, 223, 223, 237, 237, 289, 289, 325, 325, 333, 333, 354, 354, 371, 371, 403, 403, 409, 409, 422, 422, 438, 438, 452, 452, 462, 462, 471, 471, 477, 477, 484, 484, 493, 493, 510, 510, 534, 534, 545, 545], "q = (1/2, 1/2, 1/2)": [26, 32, 33, 38, 40, 44, 47, 49, 54, 59, 63, 65, 81, 87, 98, 101, 107, 110, 113, 121, 122, 124, 132, 140, 153, 166, 168, 187, 194, 200, 205, 208, 210, 217, 219, 230, 289, 316, 319, 337, 350, 353, 361, 368, 379, 386, 396, 400, 413, 420, 422, 426, 432, 439, 445, 448, 452, 454, 460, 462, 475, 477, 485, 487, 503, 507, 511, 514, 529, 534, 543, 545], "q = (1, 0, 0) ≡ (0, 1, 1)": [30, 30, 39, 39, 40, 40, 46, 46, 50, 50, 57, 57, 87, 87, 92, 92, 106, 106, 111, 111, 113, 113, 125, 125, 171, 171, 182, 182, 187, 187, 210, 210, 223, 223, 237, 237, 316, 316, 326, 326, 346, 346, 353, 353, 375, 375, 400, 400, 410, 410, 419, 419, 438, 438, 443, 443, 452, 452, 457, 457, 475, 475, 485, 485, 508, 508, 514, 514, 534, 534, 545, 545], "q = (0, 0, 1)": [32, 32, 38, 38, 39, 39, 44, 44, 50, 50, 58, 58, 87, 87, 99, 99, 102, 102, 109, 109, 115, 115, 124, 124, 164, 164, 182, 182, 199, 199, 208, 208, 218, 218, 238, 238, 317, 317, 326, 326, 346, 346, 353, 353, 376, 376, 401, 401, 408, 408, 426, 426, 433, 433, 442, 442, 446, 446, 465, 465, 469, 469, 489, 489, 504, 504, 516, 516, 534, 534, 545, 545]}, "dispersion_cm-1": {"(ζ, 0, 0)": {"ζ = 0": [0, 0, 0, 32, 34, 37, 39, 43, 49, 51, 55, 61, 65, 73, 74, 87, 96, 98, 101, 114, 119, 125, 136, 140, 146, 154, 172, 189, 197, 203, 205, 211, 224, 228, 233, 237, 283, 293, 324, 326, 332, 336, 337, 342, 376, 378, 379, 403, 405, 406, 407, 420, 428, 438, 438, 452, 453, 457, 461, 471, 474, 480, 486, 488, 493, 495, 504, 514, 527, 538, 544, 545], "ζ = 1/2*": [26, 28, 34, 37, 39, 43, 48, 53, 55, 56, 66, 70, 82, 90, 98, 100, 104, 113, 116, 118, 120, 126, 128, 135, 139, 173, 177, 190, 191, 199, 202, 204, 211, 218, 218, 234, 300, 313, 330, 333, 351, 357, 363, 368, 376, 388, 395, 396, 408, 420, 427, 427, 434, 439, 439, 444, 452, 454, 460, 462, 472, 474, 475, 492, 495, 507, 513, 514, 530, 535, 542, 547], "ζ = 1": [30, 30, 39, 39, 40, 40, 46, 46, 50, 50, 57, 57, 87, 87, 92, 92, 106, 106, 111, 111, 113, 113, 125, 125, 171, 171, 182, 182, 187, 187, 210, 210, 223, 223, 237, 237, 316, 316, 326, 326, 346, 346, 353, 353, 375, 375, 400, 400, 410, 410, 419, 419, 438, 438, 443, 443, 452, 452, 457, 457, 475, 475, 485, 485, 508, 508, 514, 514, 534, 534, 545, 545]}, "(0, ζ, 0)": {"ζ = 0": [0, 0, 0, 32, 34, 37, 39, 43, 49, 51, 55, 61, 65, 73, 74, 87, 96, 98, 101, 114, 119, 125, 136, 140, 146, 154, 172, 189, 197, 203, 205, 211, 224, 228, 233, 237, 283, 293, 324, 326, 332, 336, 337, 342, 376, 378, 379, 403, 405, 406, 407, 420, 428, 438, 438, 452, 453, 457, 461, 471, 474, 480, 486, 488, 493, 495, 504, 514, 527, 538, 544, 545], "ζ = 1/2*": [11, 14, 28, 33, 35, 37, 39, 44, 46, 50, 53, 62, 66, 73, 77, 89, 95, 97, 97, 116, 125, 125, 132, 139, 140, 143, 184, 190, 198, 202, 206, 211, 223, 226, 235, 237, 285, 292, 324, 330, 333, 333, 347, 358, 368, 375, 393, 403, 407, 409, 415, 423, 425, 440, 440, 450, 456, 456, 467, 469, 474, 479, 486, 489, 493, 496, 507, 513, 528, 540, 545, 545], "ζ = 1": [20, 20, 30, 30, 38, 38, 40, 40, 48, 48, 62, 62, 70, 70, 84, 84, 97, 97, 103, 103, 122, 122, 135, 135, 139, 139, 190, 190, 201, 201, 210, 210, 223, 223, 237, 237, 289, 289, 325, 325, 333, 333, 354, 354, 371, 371, 403, 403, 409, 409, 422, 422, 438, 438, 452, 452, 462, 462, 471, 471, 477, 477, 484, 484, 493, 493, 510, 510, 534, 534, 545, 545]}, "(0, 0, ζ)": {"ζ = 0": [0, 0, 0, 32, 34, 37, 39, 43, 49, 51, 55, 61, 65, 73, 74, 87, 96, 98, 101, 114, 119, 125, 136, 140, 146, 154, 172, 189, 197, 203, 205, 211, 224, 228, 233, 237, 283, 293, 324, 326, 332, 336, 337, 342, 376, 378, 379, 403, 405, 406, 407, 420, 428, 438, 438, 452, 453, 457, 461, 471, 474, 480, 486, 488, 493, 495, 504, 514, 527, 538, 544, 545], "ζ = 1/2*": [25, 28, 32, 32, 39, 40, 43, 47, 49, 50, 59, 61, 78, 79, 91, 97, 98, 99, 106, 114, 115, 117, 125, 126, 135, 171, 186, 194, 197, 200, 210, 211, 216, 226, 231, 236, 304, 311, 330, 332, 344, 347, 348, 357, 375, 377, 382, 406, 406, 407, 420, 421, 426, 435, 435, 438, 449, 450, 458, 463, 475, 479, 488, 492, 494, 506, 511, 514, 531, 537, 545, 547], "ζ = 1": [32, 32, 38, 38, 39, 39, 44, 44, 50, 50, 58, 58, 87, 87, 99, 99, 102, 102, 109, 109, 115, 115, 124, 124, 164, 164, 182, 182, 199, 199, 208, 208, 218, 218, 238, 238, 317, 317, 326, 326, 346, 346, 353, 353, 376, 376, 401, 401, 408, 408, 426, 426, 433, 433, 442, 442, 446, 446, 465, 465, 469, 469, 489, 489, 504, 504, 516, 516, 534, 534, 545, 545]}}, "density_of_states": {"bin_width_cm-1": 40, "percent_of_modes": [6, 11, 11, 7, 6, 9, 0, 3, 7, 5, 10, 11, 8, 6]}, "mean_frequency_cm-1": 275, "mean_frequency_by_element_cm-1": {"Hg": 67, "Zn": 177, "O": 410}, "debye_temperature_of_the_mean_frequency_K": 527, "widest_gap_cm-1": 45, "branch_groups": [{"branches": 36, "range_cm-1": [0, 238], "kinetic_energy_percent": {"Zn": 60, "Hg": 32}}, {"branches": 32, "range_cm-1": [283, 516], "kinetic_energy_percent": {"O": 92}}, {"branches": 4, "range_cm-1": [527, 547], "kinetic_energy_percent": {"O": 95}}], "zero_point_energy_meV_per_atom": 51.1, "vibrational_free_energy_meV_per_atom": {"50 K": 50, "100 K": 46, "200 K": 30, "298 K": 6, "600 K": -108, "1000 K": -316}, "vibrational_entropy_J_per_K_mol_atoms": {"50 K": 4.6, "100 K": 10.4, "200 K": 20.1, "298 K": 27.8, "600 K": 43.6, "1000 K": 55.9}, "isochoric_heat_capacity_J_per_K_mol_atoms": {"50 K": 6.1, "100 K": 10.8, "200 K": 17.5, "298 K": 20.8, "600 K": 23.8, "1000 K": 24.5}, "isochoric_specific_heat_at_298_K_J_per_g_K": 0.329, "mean_on_site_force_constant_N_per_m": {"Hg": 103, "Zn": 161, "O": 169}, "rms_displacement_along_one_axis_at_298_K_Å": {"Hg": 0.144, "Zn": 0.104, "O": 0.107}, "rms_displacement_along_one_axis_at_0_K_Å": {"Hg": 0.043, "Zn": 0.045, "O": 0.057}, "rms_displacement_by_axis_at_298_K_Å": {"Hg": {"a": 0.135, "b": 0.135, "c": 0.16}, "Zn": {"a": 0.106, "b": 0.102, "c": 0.103}, "O": {"a": 0.109, "b": 0.105, "c": 0.108}}}, "ground_state": {"method": "r²SCAN", "program": "dft", "energy_above_hull_meV_per_atom": 82, "magnetic_order": "none"}, "notes_on_the_results": {"notes": ["For the interpolation, each force constant is shared among its pair's periodic images, with weights that fall as the seventh power of their distance, and the shares are then adjusted to meet Born and Huang's conditions of rotational invariance and zero stress. That leaves the modes at the superlattice's own wavevectors as they were calculated.", "Calculated apart, the lowest mode is 26 cm⁻¹ at q = (0, 0, 2/5), where the interpolation gives 21.", "The zone's boundary is listed only where a wave doubles the cell. The softest mode there has 62% of its kinetic energy on Hg, 27% on Zn and 10% on O, and moves the atoms mostly along a.", "It's calculated as a metal, without LO–TO splitting, so if the real crystal has a gap, the top of each band of modes may be too low.", "The dispersion's lines are in the reciprocal axes of the conventional cell, and run from Γ up to the wave that doubles the primitive cell. A point with * is interpolated, which is least sure for the lowest branches, and can make a real mode imaginary, or an imaginary one real.", "The remaining notes are on the crystal's structure and ground state.", "The ground state's bands, in r²SCAN, touch or overlap only slightly, and that functional can close a real gap."]}, "run_times": {"this_property": ["r²SCAN single point, 205 runs: from 18 s (24 atoms, 160 k-points) to 5.5 min (120 atoms, 36 k-points) on 16 vCPUs, summing to 4.3 h.", "phonopy, phonon spectrum and thermal properties from given force constants (24 atoms): 2 s on 4 vCPUs (Intel Xeon).", "phonopy, phonon spectrum and thermal properties from given force constants (24 atoms): 5 s on 1 vCPU (Intel Xeon).", "phonopy, phonon density of states from given force constants (24 atoms): 1 s on 1 vCPU (Intel Xeon).", "phonopy, phonon dispersion from given force constants (24 atoms): 1 s on 1 vCPU (Intel Xeon).", "Together these used 68 vCPU-hours."]}}